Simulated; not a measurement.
{"material": "amorphous Ta₇₃Hf₂₁Lu₆ oxide", "family": "amorphous high-κ oxides", "design": {"base": "Ta", "second": "Hf", "second_percent": 21, "third": "Lu", "third_percent": 6, "fourth": null, "fourth_percent": 0, "nitrogen": 0}, "nominal_atomic_percent": {"Hf": 6.3, "Lu": 1.8, "O": 70.01, "Ta": 21.89}, "method": "One cell of this glass, which learned potentials quenched from the melt and DFT then relaxed. One cell's values scatter about the glass's. Springs kept the hot anions from pairing. So fast a quench leaves more disorder than a real glass has, and the composition may really crystallise or unmix. VASP then calculated the cells in r²SCAN+rVV10 at one k-point, without spin. A cell counts as relaxed if no force is over 0.15 eV/Å. A learned potential proposes how the ions follow a strain or a field, and directions in which it slides are pinned. That can leave one cell's modulus a fifth too high. The moduli are Voigt's averages, an upper bound. Neighbours are counted within 1.32 times the cation's usual distance to its three nearest anions, and their means are over the cations. The mean bond length averages each kind of bond's median. The formation energy is from the elements' crystals and molecules, whose runs had their own cutoff and k-meshes, with no correction. The electrons' responses are plain r²SCAN's. The spectrum is of independent electrons on a finer mesh, with the empty bands raised by HSE06's shift. Tauc's line is fitted where α is 30,000 to 200,000 per cm, and no gap is given where it ends well below the cells' lowest transitions. The index is at 633 nm, from ε∞ in a finite field, with that spectrum's dispersion.", "check_against_measurements": {"summary": "Against measurements on dense films and bulk glasses of oxides and oxynitrides, this method's mean error, and its root-mean-square error in a change, were: density 1% low and 5% (45 cases); Young's modulus 18% low and 21% (29 cases); index 1% high and 3% (34 cases); dielectric constant κ 3% low and 37% (76 cases); Tauc gap 13% low and 23% (31 cases, and 1 with no value). Over amorphous materials of all sorts, they were 1% high and 2% for 50 bond lengths, and 1% high and 13% for 53 coordination numbers. No formation energy or thermal conductivity was compared.", "properties": {"density": {"bar": "met", "least_change_taken_as_resolved": "12%"}, "Young's modulus": {"bar": "missed, with an error in a change of 21% (23% among films), against a bar of 11% and 64% for predicting no change", "least_change_taken_as_resolved": "26%"}, "refractive index": {"bar": "missed, with an error in a change of 4.1% among films, against a bar of 3.5% and 19% for predicting no change", "least_change_taken_as_resolved": "7%"}, "dielectric constant κ": {"bar": "missed, with an error in a change of 37% (45% among films), against a bar of 15% and 90% for predicting no change", "least_change_taken_as_resolved": "57%"}, "Tauc gap": {"bar": "missed, with an error in a change of 23%, against a bar of 9% and 39% for predicting no change", "least_change_taken_as_resolved": "26%"}, "mean bond length": {"bar": "missed, with an error in a change of 2.7% among films, against a bar of 2% and 22% for predicting no change", "least_change_taken_as_resolved": "4%"}, "mean coordination number": {"bar": "missed, with an error in a change of 13% (15% among films), against a bar of 10% and 69% for predicting no change", "least_change_taken_as_resolved": "17%"}}}, "atoms_in_the_cell": {"Hf": 6, "Lu": 2, "O": 70, "Ta": 22}, "density_g_per_cm3": 7.638, "youngs_modulus_gpa": 84.272, "mean_coordination": 5.767, "mean_bond_length_angstrom": 2.01, "formation_energy_ev_per_atom": -3.183, "static_dielectric_constant": 15.293, "refractive_index": 2.037, "tauc_gap_ev": 4.695, "bulk_modulus_gpa": 71.014, "shear_modulus_gpa": 32.357, "electronic_dielectric_constant": 3.999, "hse06_gap_between_levels_at_gamma_ev": 4.786, "failures": [], "structure_from_the_learned_potential": {"cubic_cell_side_angstrom": 11.271, "positions_angstrom": {"Hf": [[9.46, 8.291, 7.185], [9.311, 8.443, 10.279], [3.358, 0.406, 1.87], [8.398, 5.363, 9.741], [4.147, 9.553, 9.922], [4.391, 6.124, 10.33]], "Lu": [[1.175, 2.324, 7.095], [0.362, 4.972, 9.561]], "O": [[5.999, 4.498, 6.629], [2.508, 1.443, 3.382], [11.033, 6.974, 10.305], [9.773, 4.232, 10.953], [5.787, 6.294, 0.874], [4.565, 10.456, 3.14], [3.756, 4.96, 0.713], [8.587, 6.671, 0.048], [10.747, 7.375, 3.385], [8.12, 9.45, 8.39], [8.183, 3.189, 6.277], [3.785, 7.143, 2.912], [2.188, 6.527, 5.324], [1.511, 3.728, 10.732], [5.611, 10.794, 9.025], [7.261, 10.88, 4.378], [8.841, 7.087, 8.742], [3.104, 10.662, 8.484], [3.579, 7.865, 0.304], [9.993, 3.481, 2.731], [7.687, 3.515, 8.938], [7.476, 8.87, 11.135], [1.995, 9.202, 10.083], [1.152, 4.657, 7.598], [9.885, 1.215, 4.33], [2.221, 6.264, 10.103], [8.119, 7.04, 2.728], [0.461, 0.073, 10.091], [11.062, 1.925, 0.303], [9.758, 4.706, 8.31], [4.786, 7.838, 9.358], [2.545, 1.877, 8.738], [0.292, 10.962, 1.946], [4.327, 10.295, 0.527], [3.238, 4.244, 3.314], [8.673, 7.392, 5.567], [10.73, 9.143, 0.494], [11.103, 7.011, 6.605], [6.127, 8.421, 5.017], [1.655, 3.638, 5.334], [6.368, 5.52, 9.618], [4.927, 1.694, 1.708], [2.537, 1.179, 0.262], [9.139, 10.615, 10.429], [3.626, 9.244, 5.256], [11.038, 2.502, 8.848], [5.328, 3.097, 10.362], [2.363, 9.704, 2.216], [0.685, 0.217, 7.26], [9.718, 9.697, 3.062], [10.48, 2.726, 6.308], [9.587, 9.963, 5.998], [8.405, 1.088, 8.3], [0.908, 9.283, 4.369], [7.637, 2.494, 4.034], [3.078, 1.552, 6.19], [10.565, 4.945, 4.835], [1.189, 7.54, 1.585], [1.707, 8.828, 7.3], [4.992, 2.714, 4.78], [5.839, 4.856, 3.418], [6.954, 0.753, 10.874], [10.711, 9.134, 8.663], [9.088, 1.016, 1.297], [7.599, 3.292, 0.971], [4.092, 4.849, 8.758], [5.963, 8.672, 2.091], [8.231, 4.839, 4.365], [5.194, 11.081, 6.374], [5.312, 2.154, 7.958]], "Ta": [[9.501, 2.917, 1.058], [9.29, 2.876, 7.915], [9.269, 6.494, 4.107], [1.38, 7.657, 10.993], [4.066, 8.784, 1.914], [5.524, 10.026, 4.776], [10.489, 11.268, 0.44], [5.699, 3.997, 8.464], [4.348, 5.431, 2.371], [6.159, 2.19, 0.406], [3.111, 2.753, 4.5], [0.741, 5.488, 6.001], [2.066, 8.432, 5.555], [1.007, 10.23, 8.51], [7.557, 11.019, 9.269], [9.109, 10.78, 4.42], [4.153, 0.767, 7.576], [7.17, 7.517, 1.167], [6.556, 3.823, 4.878], [0.335, 9.036, 2.517], [9.416, 3.091, 4.656], [1.426, 1.982, 10.29]]}}, "structure_relaxed_by_dft": {"cubic_cell_side_angstrom": 11.234, "positions_angstrom": {"Hf": [[9.385, 8.283, 7.127], [9.315, 8.42, 10.226], [3.256, 0.369, 1.864], [8.363, 5.376, 9.72], [4.093, 9.532, 9.881], [4.362, 6.143, 10.274]], "Lu": [[1.186, 2.318, 7.05], [0.356, 4.941, 9.553]], "O": [[5.995, 4.521, 6.624], [2.415, 1.425, 3.345], [10.985, 6.949, 10.255], [9.723, 4.235, 10.92], [5.752, 6.413, 0.873], [4.483, 10.404, 3.141], [3.862, 4.889, 0.666], [8.563, 6.696, 0.046], [10.746, 7.373, 3.473], [8.075, 9.442, 8.345], [8.145, 3.168, 6.291], [3.786, 7.126, 2.886], [2.205, 6.501, 5.292], [1.546, 3.721, 10.757], [5.56, 10.803, 9.019], [7.225, 10.835, 4.251], [8.797, 7.079, 8.697], [3.076, 10.643, 8.436], [3.527, 7.853, 0.278], [9.963, 3.486, 2.74], [7.655, 3.529, 8.917], [7.435, 8.891, 11.057], [1.968, 9.191, 10.038], [1.162, 4.651, 7.578], [9.884, 1.208, 4.289], [2.197, 6.244, 10.06], [8.143, 7.011, 2.715], [0.452, 0.089, 10.033], [11.019, 1.93, 0.289], [9.718, 4.696, 8.282], [4.75, 7.838, 9.274], [2.587, 1.902, 8.69], [0.376, 10.934, 1.942], [4.331, 10.253, 0.527], [3.207, 4.231, 3.27], [8.575, 7.32, 5.568], [10.786, 9.104, 0.458], [11.062, 7.024, 6.526], [6.14, 8.382, 5.08], [1.647, 3.642, 5.303], [6.327, 5.502, 9.634], [4.825, 1.666, 1.738], [2.511, 1.103, 0.211], [9.139, 10.567, 10.424], [3.634, 9.187, 5.275], [11.048, 2.524, 8.846], [5.336, 3.008, 10.303], [2.361, 9.589, 2.185], [0.662, 0.214, 7.192], [9.697, 9.66, 2.942], [10.434, 2.703, 6.308], [9.51, 9.92, 5.896], [8.372, 1.093, 8.377], [0.924, 9.314, 4.359], [7.604, 2.439, 4.078], [3.071, 1.519, 6.127], [10.515, 4.912, 4.851], [1.155, 7.436, 1.604], [1.698, 8.783, 7.301], [4.953, 2.729, 4.747], [5.828, 4.816, 3.376], [6.92, 0.679, 10.957], [10.647, 9.111, 8.606], [9.09, 1.001, 1.346], [7.551, 3.243, 1.009], [4.065, 4.83, 8.736], [6.025, 8.727, 2.189], [8.189, 4.804, 4.347], [5.234, 11.054, 6.33], [5.319, 2.161, 7.868]], "Ta": [[9.462, 2.91, 1.07], [9.245, 2.86, 7.911], [9.25, 6.448, 4.124], [1.372, 7.648, 10.979], [4.126, 8.763, 1.904], [5.514, 9.969, 4.756], [10.494, 0.001, 0.461], [5.678, 3.978, 8.456], [4.348, 5.405, 2.351], [6.098, 2.141, 0.458], [3.075, 2.729, 4.447], [0.758, 5.474, 5.978], [2.051, 8.401, 5.547], [0.987, 10.207, 8.468], [7.515, 10.957, 9.315], [9.071, 10.745, 4.311], [4.162, 0.761, 7.535], [7.172, 7.569, 1.18], [6.529, 3.81, 4.89], [0.367, 8.974, 2.522], [9.382, 3.061, 4.65], [1.43, 1.998, 10.223]]}}, "run_times": ["melt and quench on the learned potential PET-MAD-S 1.6 (with VASP's single points, to correct its pressure), 6 runs (100 to 104 atoms): 5,385 to 6,778 s each on 4 vCPUs (AMD EPYC).", "r²SCAN+rVV10 relaxation in VASP, 6 runs (100 to 104 atoms): 1,382 to 7,716 s each on 16 vCPUs (AMD EPYC, Intel Xeon).", "r²SCAN response to a field in VASP, 4 runs (100 to 103 atoms): 2,405 to 3,937 s each on 16 vCPUs (AMD EPYC).", "r²SCAN+rVV10 force constants in VASP, 4 runs (100 to 103 atoms): 575 to 1,331 s each on 16 vCPUs (AMD EPYC, Intel Xeon).", "r²SCAN+rVV10 elastic constants in VASP, 6 runs (100 to 104 atoms): 1,142 to 3,613 s each on 16 vCPUs (AMD EPYC).", "HSE06 levels in VASP, 4 runs (100 to 103 atoms): 374 to 619 s each on 16 vCPUs (AMD EPYC).", "r²SCAN optical spectrum in VASP, 4 runs (100 to 103 atoms): 543 to 1,059 s each on 16 vCPUs (AMD EPYC, Intel Xeon)."]}